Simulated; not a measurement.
{"formula": "La2PdAuGe2", "space_group": "P-6m2", "property": "electric field gradients and quadrupole couplings", "method": {"name": "r²SCAN", "program": "our DFT code", "known_error": "These runs use's own PAW data, which differ from the ground state's."}, "notes": ["The gradients are for atoms at rest. Vzz is the tensor's principal value of largest size. A coupling is the size of eQVzz/h, for the isotope's tabulated quadrupole moment Q (Stone, IAEA, INDC(NDS)-0833, 2021). A site's number counts its element's sites in the structure's order.", "Spin–orbit coupling is left out, which can move the gradients at and beside Au. In our tests it moved some heavy elements' by next to nothing, and Bi's in Bi₂Se₃ by over half."], "caution": "Some of these results are doubtful; see the notes after them.", "structure": {"cell": {"a": 4.399, "c": 8.474}, "sites": [["La", "2g", 0, 0, 0.2417], ["Pd", "1c", "1/3", "2/3", 0], ["Au", "1f", "2/3", "1/3", 0.5], ["Ge", "1d", "1/3", "2/3", 0.5], ["Ge", "1e", "2/3", "1/3", 0]], "relaxed_in": "r²SCAN", "starting_structure": "a calculated one from the Open Quantum Materials Database"}, "values": {"sites": {"La": {"Vzz_1e21_V_per_m2": -2.89, "asymmetry": 0.0, "isotope": "139La", "quadrupole_coupling_size_MHz": 14.4, "highest_NQR_line_MHz": 3.09}, "Pd": {"Vzz_1e21_V_per_m2": 11.9, "asymmetry": 0.0, "isotope": "105Pd", "quadrupole_coupling_size_MHz": 189, "highest_NQR_line_MHz": 56.8}, "Au": {"Vzz_1e21_V_per_m2": 34.0, "asymmetry": 0.0, "Vzz_axis": "along c", "isotope": "197Au", "quadrupole_coupling_size_MHz": 450, "highest_NQR_line_MHz": 225}, "Ge1": {"Vzz_1e21_V_per_m2": -7.78, "asymmetry": 0.0, "isotope": "73Ge", "quadrupole_coupling_size_MHz": 36.9, "highest_NQR_line_MHz": 6.15}, "Ge2": {"Vzz_1e21_V_per_m2": -3.34, "asymmetry": 0.0, "isotope": "73Ge", "quadrupole_coupling_size_MHz": 15.8, "highest_NQR_line_MHz": 2.64}}}, "ground_state": {"method": "r²SCAN", "program": "our DFT code", "energy_above_hull_meV_per_atom": 7, "magnetic_order": "none"}, "notes_on_the_results": {"notes": ["By Löwdin's projections in our DFT code, Au's d orbitals hold 9.56 electrons, and dxy + dx²−y² − (dxz + dyz)/2 − dz² is −0.08, with z along the axis of Vzz. These counts move charge from anions to cations, so they compare only between sites with like neighbours, and to about 0.03 electron. A positive imbalance makes Vzz more positive, but uneven p orbitals, which aren't counted, often outweigh it.", "The gradient at Pd is what is left of large parts that cancel. In our repeats of gradients over 0.3 × 10²¹ V/m² that passed our other checks, our DFT code's and VASP's sizes differed by over a quarter at 3 of 36 sites of Pd.", "The gradient at Au is less sure than the known error says. Those of linear gold(I) were 11 to 38% too small, and those of square-planar gold(III) up to 1.9 mm/s off, most of all where the measured one is near zero.", "At La, Pd, Ge1 and Ge2, a coarser mesh of k-points may change the gradient by up to a quarter, or by 0.04 × 10²¹ V/m² where it is small."]}, "run_times": {"this_property": ["Our DFT code, r²SCAN single point with electric field gradients (6 atoms, 3,610 k-points): 86 s on 4 vCPUs (Intel Xeon).", "Our DFT code, r²SCAN single point with electric field gradients on a coarser k-mesh as a check (6 atoms, 1,800 k-points): 37 s on 4 vCPUs (Intel Xeon).", "Our DFT code, r²SCAN single point (6 atoms, 726 k-points): 27 s on 4 vCPUs (AMD EPYC).", "Together these used 10 vCPU-minutes."]}}